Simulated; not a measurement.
{"formula": "YInSe3", "space_group": "R3m", "property": "electronic permittivity and Born charges", "method": {"name": "HSE06 perturbation theory, with the ions held, on the structure from r²SCAN+rVV10", "program": "dft", "known_error": "In our tests of HSE06 on 19 crystals without moments, the electronic permittivity was typically 2% from the measured one, and at worst 35% too low."}, "notes": ["The indices and the reflectance, at normal incidence, hold well below the gap and above the vibrations, and the polarisability is by Clausius and Mossotti's relation. A single permittivity is a mean over directions, and the single index and the reflectance follow from the mean electronic permittivity. The principal indices are listed lowest first, and the birefringence is their spread.", "Tensors have x along a and y in the plane of a and b, and a Born tensor is that of the atom at its site's listed position, with a row for each direction of the field. An element's sites are numbered in the structure's order.", "The structure's stability wasn't tested in HSE06."], "caution": "Some of these results are doubtful; see the notes after them.", "values": {"electronic_permittivity": 6.35, "refractive_index": 2.52, "principal_refractive_indices": [2.492, 2.534, 2.534], "birefringence": 0.041, "reflectance_below_the_gap": 0.186, "electronic_polarisability_Å3_per_formula_unit": 22.0, "electronic_permittivity_tensor": [[6.42, 0, 0], [0, 6.42, 0], [0, 0, 6.21]], "born_charges_e": [{"site": "Y", "mean": 3.39, "tensor": [[3.98, 0, 0], [0, 3.98, 0], [0, 0, 2.2]]}, {"site": "In", "mean": 2.79, "tensor": [[2.87, 0, 0], [0, 2.87, 0], [0, 0, 2.64]]}, {"site": "Se1", "mean": -1.74, "tensor": [[-2.36, 0, 0], [0, -2.36, 0], [0, 0, -0.49]]}, {"site": "Se2", "mean": -2.0, "tensor": [[-1.81, 0, 0], [0, -1.81, 0], [0, 0, -2.37]]}, {"site": "Se3", "mean": -2.44, "tensor": [[-2.67, 0, 0], [0, -2.67, 0], [0, 0, -1.98]]}]}, "structure": {"cell": {"a": 4.14, "c": 29.108}, "sites": [["Y", "3a", 0, 0, 0], ["In", "3a", 0, 0, 0.4784], ["Se", "3a", 0, 0, 0.1835], ["Se", "3a", 0, 0, 0.3912], ["Se", "3a", 0, 0, 0.6182]], "relaxed_in": "r²SCAN+rVV10", "starting_structure": "a calculated one from the Alexandria database"}, "ground_state": {"method": "r²SCAN+rVV10", "program": "dft", "energy_above_hull_meV_per_atom": 27, "magnetic_order": "none"}, "notes_on_the_results": {"notes": ["Those differ slightly, which adds to the error of any difference between the runs, and can by itself fail a check.", "The field's k-mesh was a little too coarse. So HSE06's response is corrected by two thirds of the change that r²SCAN shows from that mesh to a converged one, since HSE06's electronic permittivity changed by about that share in our tests. Uncorrected, the mean electronic permittivity is 6.21.", "Where the gap without exact exchange is narrow or closed, as it is here, HSE06's electronic permittivity can be far off.", "The remaining notes are on the crystal's structure and ground state.", "At its size, the gap in r²SCAN+rVV10 is typically 20 to 40% too narrow, by our tests, and can be under half the real one."]}, "run_times": {"this_property": ["HSE06 single point (5 atoms, 64 k-points): 16 s on 16 vCPUs (Intel Xeon).", "HSE06 DFPT permittivity and Born charges with their ground state (5 atoms, 64 k-points): 19 min on 16 vCPUs (Intel Xeon).", "r²SCAN DFPT permittivity and Born charges with their ground state (5 atoms, 64 k-points): 42 s on 4 vCPUs (AMD EPYC).", "r²SCAN DFPT permittivity and Born charges with their ground state (5 atoms, 200 k-points, further k-points of its own for the field's response): 39 s on 16 vCPUs (Intel Xeon).", "Together these used 5.5 vCPU-hours."]}}